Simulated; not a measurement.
{"formula": "Al2SnCl8", "space_group": "C2/c", "property": "refractive index and optical absorption", "method": {"name": "r²SCAN+rVV10 by independent particles, moved to HSE06's gap, without excitons, local fields, phonons or spin–orbit coupling", "program": "dft", "known_error": "In our tests on 54 crystals with direct gaps over 1.2 eV, it missed the refractive index measured below the gap by 3% on average, while Abbe numbers were about a quarter too high, and absorption near the edge was often only half the measured."}, "notes": ["Local fields would lower the index and the absorption most for light polarised perpendicular to its layers. In our tests on four layered semiconductors, that index less the one within the layers was 0.2 to 0.6 too high, so a large birefringence may be half the real one, and a small one many times too small or of the wrong sign.", "The onsets rest on HSE06's gap, which is too narrow in such halides, and leave out excitons, which lower a real edge and so take back part of that error. In our tests on five, that gap lay from 1.5 eV under the measured edge of absorption to 0.3 above it.", "Coordinates of k are in the reciprocal axes of the conventional cell.", "The remaining notes are on the crystal's structure and ground state.", "The gap of a halide in r²SCAN+rVV10 is typically 25 to 35% too narrow, by our tests.", "With spin–orbit coupling a gap in r²SCAN+rVV10 is usually too narrow, so it needn't be nearer the real one than the gap without."], "caution": "Some of these results are doubtful; see the notes after them.", "values": {"refractive_index_at_long_wavelengths": 1.79, "electronic_permittivity": 3.21, "refractive_index_at_589_nm": 1.83, "refractive_index_at_589_nm_by_polarisation": {"nearly perpendicular to the bc plane": 1.82, "at 7° from c": 1.83, "along b": 1.84}, "birefringence_at_long_wavelengths": 0.016, "birefringence_at_589_nm": 0.018, "abbe_number": 27, "onset_of_direct_absorption_at_1_per_μm_eV": 5.04, "onset_above_band_gap_eV": 0.05, "onset_of_direct_absorption_at_10_per_μm_eV": 5.14, "direct_absorption_at_589_nm_per_μm": 0, "efficiency_of_an_ideal_solar_cell_0.5_μm_thick_by_direct_absorption_percent": 0.0}, "structure": {"cell": {"a": 19.161, "b": 6.943, "c": 12.338, "beta": 132.13}, "sites": [["Al", "8f", 0.0977, 0.22, 0.1819], ["Sn", "4e", 0, 0.6074, 0.25], ["Cl", "8f", 0.0482, 0.3014, 0.4462], ["Cl", "8f", 0.1346, 0.2203, 0.0523], ["Cl", "8f", 0.1248, 0.0576, 0.7756], ["Cl", "8f", 0.1727, 0.4451, 0.3443]], "relaxed_in": "r²SCAN+rVV10", "starting_structure": "a calculated one from the Alexandria database"}, "ground_state": {"method": "r²SCAN+rVV10", "program": "dft", "energy_above_hull_meV_per_atom": 10, "magnetic_order": "none"}, "notes_on_the_results": {"notes": ["Every transition is moved up by 0.63 eV, which makes the least direct gap 5.04 eV, as in HSE06. The band gap in HSE06 is 4.99 eV, and without phonons nothing is absorbed between the two.", "The transition across r²SCAN+rVV10's least direct gap, at a point near k = (0.08, 0.06, 0), is weak: its Kane energy 2|p|²/m is 0.78 eV, as a mean over polarisations. The first transition at that point whose mean Kane energy is 1 eV or more lies 0.34 eV higher.", "Some polarisation reaches 1 per μm at 5.04 eV, and at 5.21 eV all of them do, a spread of 0.16 eV. The first polarisation lies at 14° from c and the last at 52° from a, 86° apart.", "Up to 12 eV, the mean ε₂, smoothed by 0.1 eV, has peaks of 4.0 at 5.9 eV, 2.9 at 6.5 eV and 4.6 at 11.2 eV.", "Spin–orbit coupling, which is left out, narrows the least direct gap by 0.12 eV, and may move the onsets by as much."]}, "run_times": {"this_property": ["HSE06 single point with band energies (22 atoms, 12 k-points, bands at 5 k-points): 27 s on 16 vCPUs (AMD EPYC).", "r²SCAN+rVV10 single point with independent-particle optics (22 atoms, 36 k-points, 184 bands, k·p interpolation between the k-points): 36 s on 16 vCPUs (Intel Xeon).", "r²SCAN+rVV10 single point with independent-particle optics (22 atoms, 36 k-points, 1 k-point for the optics, 53 empty bands): 36 s on 16 vCPUs (Intel Xeon).", "Together these used 26 vCPU-minutes."]}}